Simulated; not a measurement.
{"reaction": "[RuO(OH)₄] + C₂H₅NO₂ ⇌ [RuO₃(C₂H₅NO₂)(H₂O)] + H₂O", "what": "Exchange of hydroxide, oxide or water for C₂H₅NO₂, to give Ru(VI) with 1 × glycinate, at a net charge of 0", "ligand": {"name": "glycinate", "as_a_neutral_molecule": "C₂H₅NO₂", "SMILES_without_its_movable_protons,_and_with_its_donors_numbered": "[NH2:1]CC([O-:2])=[O:3]"}, "about": "An equilibrium in water at 25 °C and infinite dilution, of the sort that decides what wet etches, cleans and polishes dissolve and keep in solution. A complex here has one central atom, and is given in its lowest form found, with whatever number of bound waters that has. Ions and ligands are crossed to fill series, so many of these species would really precipitate, polymerise or react further, or form too slowly to be seen, and none of that is considered.", "series": ["Exchange of hydroxide, oxide or water for C₂H₅NO₂, to give M(VI) with 1 × glycinate, at a net charge of 0", "Exchange of hydroxide, oxide or water for L, with a charge of 0, to give Ru(VI) with 1 × L, at a net charge of 0", "Exchange of hydroxide, oxide or water for C₂H₅NO₂, to give Ru(VI) with n × glycinate, at a net charge of 0", "Exchange of hydroxide, oxide or water for C₂H₅NO₂, to give Ru(VI) with 1 × glycinate, at a net charge of q"], "method": {"solvent": "There are two models of the water, both inside a continuum. The fuller one gives each solute 12 explicit outer waters, beyond any that are bound to its centre. The other has no outer waters. The continuum has no hydrogen bonds, and hydrates small or highly charged ions too weakly, so without outer waters a reaction that neutralises charge is often too favourable by many powers of ten.", "structures": "The learned potential OrbMol-v2, with a cheap continuum and corrections from DFT, searched the number of bound waters, the donors, the protons' places, the shape and the conformation. The lowest forms were then relaxed in B3LYP-D4 by PySCF, in C-PCM water with SMD's radii, with def2-SVP on H to F, def2-TZVP on heavier atoms (less the main groups' f functions), and diffuse functions on N, chalcogens and halogens. They were ranked by their free energy in ωB97M-V, the main method, less 8 kJ/mol for each bound water, which is our estimate of its gain from outer waters. The lowest was given outer waters, as were any close second and any likely form with one or two more bound waters, which may last only among outer ones. The lowest of those was then taken, by that method and the potential's vibrations, or by DFT's own where those were in doubt. It's used in every method. The model with no outer waters uses the form from which that cluster was begun, which needn't be its own lowest. Except under its clusters, a species is described below as it is with no outer waters.", "outer_waters": "The learned potential searched about 250 arrangements of the outer waters on that form, and B3LYP-D4 relaxed the whole of the likeliest cluster in which the solute keeps its protons and ligands. Its vibrations are from one-sided differences of DFT's forces, less the potential's estimate of their anharmonic error. A solute X has the chemical potential of X(H₂O)₁₂, less that of (H₂O)₁₂ at a twelfth of the liquid's concentration. One minimum so stands for the liquid's many arrangements. Bound waters may come off as it relaxes, which leaves more than 12 outer ones, and those further ones are subtracted at water's own chemical potential. The solute's conformation isn't searched again among the waters, so it may keep an inner hydrogen bond that they would really open. A free ligand, or an ion with only water's ligands, usually has the mean of two or three independent searches. Any CCSD(T) value with outer waters is ωB97M-V's, plus what CCSD(T) changes in the reaction without them, in which each proton is for this counted as H₃O⁺ less H₂O. There is none if a species has another form among the waters.", "free_energies": "All methods share the terms for nuclear motion: a rigid rotor with B3LYP-D4's unscaled harmonic vibrations, from differences of its forces, with Grimme's free-rotor entropy for modes under about 100 cm⁻¹. Small imaginary wavenumbers, which waters' nearly free turns often give, count as real. The terms include the spin's multiplicity and the symmetry number, which for a complex and its clusters is that of its donors on the nearest ideal polyhedron, halved if it's chiral and its ligand isn't. A linear complex has the whole molecule's, if that is larger. Other forms, conformers and orbital degeneracy aren't counted. Solutes are at 1 mol/L, and water is the pure liquid.", "stand_ins": "So it searched again, with a closed-shell element standing in for the centre, for the outer waters of [RuO(OH)₄], and for the outer waters of [RuO₃(C₂H₅NO₂)(H₂O)]. DFT relaxed both results with the real element, and the second was taken if it was clearly lower or a new form.", "energies": "Final energies are single points by PySCF, in the def2-TZVPD basis with density fitting, in SMD's continuum of water at 25 °C, with SMD18's radii for Br and I and at least 2 Å for each metal. Elements past Kr have def2's scalar-relativistic core potentials, and there is no other relativity, no spin–orbit coupling and no counterpoise correction. The second continuum is C-PCM, with 1.2 times the van der Waals radii (1.32 Å for H, and at least 2.4 Å for metals) and no surface tensions. The values in a vacuum are on the same structures. There most ions with two or more negative charges don't bind their last electrons, which only the basis holds in. Open shells are unrestricted. Several fillings of the centre's open shell were tried where its levels lie close.", "water": "With outer waters, a water molecule's chemical potential is the step from (H₂O)₁₂ to (H₂O)₁₃, by the means of about 16 searches of each. Without them, it's that of one molecule in the continuum, at 55.34 mol/L.", "properties": "Charges, spins and Wiberg's bond orders are of ωB97M-V's orbitals in SMD, in intrinsic atomic orbitals that are built on the free atoms' Hartree–Fock orbitals. The frontier levels are that calculation's too, where the lowest empty one is often a diffuse state, and the dipole is about the centre of mass.", "tests": "Of 464 species that were searched again with twice the starts, 13 came out over 14 kJ/mol lower with outer waters, which is 2.5 powers of ten in a constant, and 13 as much higher. The largest fall was 25 kJ/mol. Of 925 searches of outer waters on ions that had several, 1 ended over 25 kJ/mol above their middle one, or the lower of two. Such a stray is left out, but wouldn't be noticed in a complex with a ligand, which nearly always has only one. In 189 reactions with no outer waters, ωB97M-V/def2-QZVPPD was 2.9 kJ/mol from the main method on average (4.2% of their free energies' mean size). In 189 reactions with no outer waters, ωB97M-V by Psi4 was 0.9 kJ/mol from the main method on average (1.3% of their free energies' mean size).", "runs": "The runs below include those on rival forms, whose warnings needn't apply to the forms that are used."}, "doubts": ["Some of these results are doubtful; see the notes after them."], "results": [{"model": "with 12 outer waters", "equation": "[RuO(OH)₄] + C₂H₅NO₂ ⇌ [RuO₃(C₂H₅NO₂)(H₂O)] + H₂O", "known_error": "We found too few measured constants of this sort to check it. As a rough guide, this is the check of our binding constants. Against 553 binding constants that were measured, or follow from measured constants, ωB97M-V's values with 12 outer waters were 2.5 powers of ten off on average (50% of their mean size), with a mean error of +1.8.", "scatter": "Independent searches of one solute's outer waters scatter by about 6 kJ/mol, which here is a standard deviation of about 1.3 in the value.", "log₁₀ K of exchange": {"ωB97M-V": 2.5, "PBE0-D3(BJ)": 5.5, "r²SCAN-D4": 2.8}, "agreement": "The 3 methods agree in sign, and span 3.0, or 120% of ωB97M-V's value. They share the structures and the model of the water, whose errors aren't in that spread."}, {"model": "with no outer waters", "equation": "[RuO(OH)₄] + C₂H₅NO₂ ⇌ [RuO₃(C₂H₅NO₂)(H₂O)] + H₂O", "known_error": "We found too few measured constants of this sort to check it. As a rough guide, this is the check of our binding constants. Against 553 binding constants that were measured, or follow from measured constants, ωB97M-V's values with no outer waters were 9.3 powers of ten off on average (185% of their mean size), with a mean error of +9.3.", "log₁₀ K of exchange": {"ωB97M-V": -0.3, "PBE0-D3(BJ)": 1.3, "r²SCAN-D4": -0.8, "LC-ωPBE-D3(BJ)": 1.2}, "agreement": "The 4 methods differ in sign, and span 2.1. They share the structures and the model of the water, whose errors aren't in that spread.", "in_another_continuum": {"ωB97M-V in C-PCM": 0.0}}], "free_energy's_parts_kJ_per_mol": {"ωB97M-V energy in a vacuum": -78.8, "ωB97M-V SMD solvation": 75.8, "B3LYP-D4 nuclear motion, with spin and symmetry": 4.4, "total with no outer waters": 1.4, "ωB97M-V change to the model with outer waters": -15.7, "total with 12 outer waters": -14.3}, "species": [{"species": "[RuO(OH)₄]", "spin": "singlet", "spins_tried": ["triplet", "singlet"], "coordination_number": 5, "shape": "distorted square pyramidal", "bonds_to_the_centre": [{"donor": "O", "B3LYP-D4_lengths_Å": [1.636], "ωB97M-V_bond_orders": [1.68]}, {"donor": "OH", "B3LYP-D4_lengths_Å": [1.892, 1.893, 1.893, 1.893], "ωB97M-V_bond_orders": [0.7, 0.7, 0.7, 0.7]}], "ωB97M-V_charges_e": {"Ru": 1.88, "OH, on average": -0.37, "O": -0.41}, "most_positive_proton": {"on": "O", "ωB97M-V_charge_e": 0.408, "B3LYP-D4_bond_length_Å": 0.976}, "ωB97M-V_levels_eV": {"highest filled": -11.274, "lowest empty": -1.442}, "ωB97M-V_dipole_D": 0.6, "ωB97M-V_SMD_solvation_energy_kJ_per_mol": -49.8, "B3LYP-D4_zero_point_energy_kJ_per_mol": 158.2, "symmetry_number": 4, "searched": {"relaxations by the learned potential": 660, "constitutions ranked by DFT": 39, "forms that DFT began to relax": 20}, "other_forms": [{"form": "[RuO₂(OH)₂(H₂O)]", "spin": "triplet", "shape": "trigonal bipyramidal", "donors": {"O": 2, "OH": 2, "H₂O": 1}, "free_energy_above_it_with_no_outer_waters_kJ_per_mol": {"ωB97M-V": 28.6, "PBE0-D3(BJ)": 22.5, "r²SCAN-D4": 25.8, "LC-ωPBE-D3(BJ)": 19.2}}], "forms_compared_with_outer_waters": {"about": "Each is from its own search, and as DFT left it. Their free energies are by ωB97M-V and the learned potential's vibrations, and are unsure by about 10 kJ/mol. ", "forms": [{"form": "[RuO(OH)₄]", "spin": "singlet", "shape": "square pyramidal", "donors": {"OH": 4, "O": 1}, "free_energy_kJ_per_mol": 0}, {"form": "[RuO₂(OH)₂(H₂O)]", "spin": "triplet", "shape": "trigonal bipyramidal", "donors": {"O": 2, "OH": 2, "H₂O": 1}, "free_energy_kJ_per_mol": 9}]}, "its_clusters_with_outer_waters": [{"hydrogen_bonds_given_to_the_outer_waters": 3, "hydrogen_bonds_taken_from_them": 4, "ωB97M-V_charge_on_them_e": 0.06, "B3LYP-D4_bonds_to_the_centre_Å": {"O": [1.637], "OH": [1.889, 1.89, 1.891, 1.909]}, "ωB97M-V_chemical_potential_less_that_with_no_outer_waters_kJ_per_mol": 18.0}, {"hydrogen_bonds_given_to_the_outer_waters": 4, "hydrogen_bonds_taken_from_them": 5, "ωB97M-V_charge_on_them_e": 0.05, "B3LYP-D4_bonds_to_the_centre_Å": {"O": [1.636], "OH": [1.89, 1.891, 1.895, 1.902]}, "ωB97M-V_chemical_potential_less_that_with_no_outer_waters_kJ_per_mol": 11.6}, {"hydrogen_bonds_given_to_the_outer_waters": 3, "hydrogen_bonds_taken_from_them": 5, "ωB97M-V_charge_on_them_e": 0.02, "B3LYP-D4_bonds_to_the_centre_Å": {"O": [1.636], "OH": [1.887, 1.889, 1.899, 1.905]}, "ωB97M-V_chemical_potential_less_that_with_no_outer_waters_kJ_per_mol": 22.0}]}, {"species": "C₂H₅NO₂", "spin": "singlet", "the_ligands'_movable_protons_are_on": {"amine N": 1}, "most_positive_proton": {"on": "N", "ωB97M-V_charge_e": 0.39, "B3LYP-D4_bond_length_Å": 1.029}, "ωB97M-V_most_negative_donor's_charge_e": -0.76, "ωB97M-V_levels_eV": {"highest filled": -9.966, "lowest empty": 1.012}, "ωB97M-V_dipole_D": 15.44, "ωB97M-V_SMD_solvation_energy_kJ_per_mol": -195.6, "B3LYP-D4_zero_point_energy_kJ_per_mol": 213.5, "symmetry_number": 1, "searched": {"relaxations by the learned potential": 264, "constitutions ranked by DFT": 4, "forms that DFT began to relax": 11}, "its_clusters_with_outer_waters": [{"hydrogen_bonds_given_to_the_outer_waters": 3, "hydrogen_bonds_taken_from_them": 3, "ωB97M-V_charge_on_them_e": -0.06, "ωB97M-V_chemical_potential_less_that_with_no_outer_waters_kJ_per_mol": -8.4}, {"hydrogen_bonds_given_to_the_outer_waters": 2, "hydrogen_bonds_taken_from_them": 3, "ωB97M-V_charge_on_them_e": -0.11, "ωB97M-V_chemical_potential_less_that_with_no_outer_waters_kJ_per_mol": -5.4}, {"hydrogen_bonds_given_to_the_outer_waters": 3, "hydrogen_bonds_taken_from_them": 5, "ωB97M-V_charge_on_them_e": -0.12, "ωB97M-V_chemical_potential_less_that_with_no_outer_waters_kJ_per_mol": -6.4}]}, {"species": "[RuO₃(C₂H₅NO₂)(H₂O)]", "spin": "triplet", "spins_tried": ["triplet", "singlet"], "ωB97M-V_⟨S²⟩": 2.013, "coordination_number": 5, "shape": "trigonal bipyramidal", "opposite_each_other": ["H₂O and amine N of C₂H₅NO₂"], "bonds_to_the_centre": [{"donor": "amine N of C₂H₅NO₂", "B3LYP-D4_lengths_Å": [2.088], "ωB97M-V_bond_orders": [0.43]}, {"donor": "O", "B3LYP-D4_lengths_Å": [1.742, 1.743, 1.744], "ωB97M-V_bond_orders": [1.28, 1.27, 1.26]}, {"donor": "H₂O", "B3LYP-D4_lengths_Å": [2.183], "ωB97M-V_bond_orders": [0.23]}], "ωB97M-V_charges_e": {"Ru": 1.73, "C₂H₅NO₂": 0.36, "O, on average": -0.75, "H₂O": 0.17}, "ωB97M-V_spin_on_the_centre": 0.96, "the_ligands'_movable_protons_are_on": {"carboxyl O": 1}, "most_positive_proton": {"on": "O", "ωB97M-V_charge_e": 0.44, "B3LYP-D4_bond_length_Å": 0.974}, "ωB97M-V_levels_eV": {"highest filled": -9.54, "lowest empty": -0.958}, "ωB97M-V_dipole_D": 4.79, "ωB97M-V_SMD_solvation_energy_kJ_per_mol": -138.8, "B3LYP-D4_zero_point_energy_kJ_per_mol": 306.4, "symmetry_number": 3, "searched": {"relaxations by the learned potential": 352, "constitutions ranked by DFT": 60, "forms that DFT began to relax": 18}, "other_forms": [{"form": "[RuO₂(C₂H₅NO₂)(OH)₂]", "spin": "singlet", "shape": "trigonal bipyramidal", "donors": {"carboxyl O of C₂H₅NO₂": 1, "O": 2, "OH": 2}, "the_ligands'_movable_protons_are_on": {"amine N": 1}, "free_energy_above_it_with_no_outer_waters_kJ_per_mol": {"ωB97M-V": 0.9, "PBE0-D3(BJ)": 10.0, "r²SCAN-D4": -3.4, "LC-ωPBE-D3(BJ)": 9.4}}, {"form": "[RuO₂(C₂H₄NO₂)(OH)(H₂O)]", "spin": "singlet", "shape": "octahedral", "donors": {"amine N of C₂H₄NO₂": 1, "carboxyl O of C₂H₄NO₂": 1, "O": 2, "OH": 1, "H₂O": 1}, "free_energy_above_it_with_no_outer_waters_kJ_per_mol": {"ωB97M-V": 13.9, "PBE0-D3(BJ)": 21.6, "r²SCAN-D4": 3.7, "LC-ωPBE-D3(BJ)": 28.0}}], "B3LYP-D4_harmonic_wavenumbers_cm⁻¹": "71i 18 39 78 80 173 176 191 236 237 272 275 310 334 441 483 567 594 609 685 712 734 841 846 868 896 968 1094 1164 1178 1227 1312 1364 1398 1432 1580 1582 1763 3092 3152 3452 3515 3691 3709 3783", "B3LYP-D4_atoms_Å": "Ru 0.000 0.000 0.000; N -1.759 0.423 -1.042; C -1.640 0.485 -2.504; C -2.958 0.821 -3.167; O -2.839 0.877 -4.489; O -3.997 1.018 -2.568; H -2.449 -0.287 -0.773; H -2.115 1.315 -0.679; H -1.284 -0.483 -2.886; H -0.897 1.246 -2.782; O 0.186 -1.513 -0.845; O 0.753 1.447 -0.615; O 1.820 -0.426 1.128; O -0.883 0.049 1.501; H -3.700 1.097 -4.895; H 2.541 0.184 0.889; H 2.160 -1.319 0.936", "forms_compared_with_outer_waters": {"about": "Each is from its own search, and as DFT left it. Their free energies are by ωB97M-V and the learned potential's vibrations, and are unsure by about 10 kJ/mol. ", "forms": [{"form": "[RuO₃(C₂H₅NO₂)(H₂O)]", "spin": "triplet", "shape": "trigonal bipyramidal", "donors": {"amine N of C₂H₅NO₂": 1, "O": 3, "H₂O": 1}, "the_ligands'_movable_protons_are_on": {"carboxyl O": 1}, "free_energy_kJ_per_mol": 0}, {"form": "[RuO₂(C₂H₅NO₂)(OH)₂]", "spin": "singlet", "shape": "trigonal bipyramidal", "donors": {"carboxyl O of C₂H₅NO₂": 1, "O": 2, "OH": 2}, "the_ligands'_movable_protons_are_on": {"amine N": 1}, "free_energy_kJ_per_mol": 20}]}, "its_clusters_with_outer_waters": [{"hydrogen_bonds_given_to_the_outer_waters": 4, "hydrogen_bonds_taken_from_them": 6, "ωB97M-V_charge_on_them_e": 0.09, "B3LYP-D4_bonds_to_the_centre_Å": {"amine N of C₂H₅NO₂": [2.095], "O": [1.74, 1.745, 1.752], "H₂O": [2.116]}, "ωB97M-V_chemical_potential_less_that_with_no_outer_waters_kJ_per_mol": -14.3}], "the_first_cluster's_B3LYP-D4_atoms_Å": "Ru 0.000 0.000 0.000; N -1.711 0.686 -0.996; C -2.021 0.025 -2.265; C -3.180 0.684 -2.986; O -3.540 0.028 -4.060; O -3.695 1.724 -2.587; H -2.514 0.590 -0.340; H -1.576 1.691 -1.149; H -2.265 -1.031 -2.081; H -1.145 0.052 -2.929; O -0.615 -1.640 -0.026; O 0.989 0.557 -1.326; O 1.687 -0.691 1.073; O -0.370 1.070 1.321; H -4.308 0.466 -4.581; H 2.281 0.063 1.363; H 2.261 -1.301 0.503; O 3.116 -2.280 -0.445; H 2.427 -2.606 -1.070; H 3.732 -1.719 -0.976; O 4.890 -0.588 -1.726; H 4.468 0.289 -1.554; H 4.923 -0.668 -2.692; O 0.894 -3.151 -1.880; H 0.283 -2.654 -1.294; H 0.788 -2.737 -2.751; O -2.820 -2.133 1.584; H -3.272 -2.923 1.251; H -2.016 -2.043 1.024; O -3.905 0.267 0.803; H -4.722 0.122 0.303; H -3.627 -0.631 1.108; O -0.737 3.733 0.436; H -0.639 2.842 0.834; H -1.694 3.886 0.409; O -5.496 1.019 -5.432; H -5.196 1.315 -6.306; H -5.742 1.844 -4.940; O 3.266 1.357 1.694; H 3.480 1.576 0.751; H 4.107 1.089 2.094; O 2.990 4.159 -2.001; H 3.280 4.326 -2.911; H 2.027 3.930 -2.074; O 3.505 1.652 -0.990; H 2.607 1.271 -1.124; H 3.450 2.558 -1.383; O 0.401 3.268 -2.062; H -0.028 3.503 -1.205; H 0.608 2.318 -1.953; O -5.870 3.052 -3.676; H -5.602 3.941 -3.955; H -5.075 2.666 -3.242"}], "notes_on_the_results": {"doubts": ["[RuO(OH)₄]: In a cluster with outer waters: It has an imaginary wavenumber of 113i cm⁻¹, which was counted as real, so it may not be a minimum."]}, "run_times": ["a search by a learned potential (OrbMol-v2, with a cheap continuum), with single points by B3LYP-D4 in C-PCM water in PySCF, 5 runs (3 to 13 atoms): 18 to 160 s each on 8 vCPUs (AMD EPYC, Intel Xeon).", "relaxation of the likeliest forms by B3LYP-D4 in C-PCM water, in PySCF, 6 runs (10 to 20 atoms): 38 to 2,361 s each on 8 vCPUs (AMD EPYC, Intel Xeon).", "a search by a learned potential (OrbMol-v2, with a cheap continuum), with single points and forces by B3LYP-D4 in C-PCM water in PySCF, 5 runs (13 to 20 atoms): 103 to 3,052 s each on 8 vCPUs (AMD EPYC, Intel Xeon).", "relaxation of the likeliest forms by B3LYP-D4 in C-PCM water, in PySCF, 4 runs (3 to 10 atoms): 17 to 259 s each on 4 vCPUs (AMD EPYC, Intel Xeon).", "vibrations by B3LYP-D4 in C-PCM water, in PySCF, 4 runs (3 to 10 atoms): 5 to 292 s each on 4 vCPUs (AMD EPYC).", "def2-TZVPD single points in PySCF, in four functionals in SMD water, and in ωB97M-V also in C-PCM and a vacuum, 16 runs (3 to 17 atoms): 11 to 895 s each on 4 vCPUs (AMD EPYC, Intel Xeon).", "a search for forms with more bound waters by a learned potential (OrbMol-v2, with a cheap continuum), with single points by B3LYP-D4 in C-PCM water in PySCF, 2 runs (13 to 20 atoms): 35 to 233 s each on 8 vCPUs (AMD EPYC, Intel Xeon).", "a search of outer waters by a learned potential (OrbMol-v2, with a cheap continuum), 11 runs (46 to 53 atoms): 585 to 1,175 s each on 32 vCPUs (AMD EPYC, Intel Xeon).", "relaxation with outer waters by B3LYP-D4 in C-PCM water, in PySCF, 19 runs (46 to 53 atoms): 357 to 2,058 s each on 16 vCPUs (AMD EPYC, Intel Xeon).", "a search of outer waters by a learned potential (OrbMol-v2, with a cheap continuum), with a closed-shell stand-in for the centre, 8 runs (46 to 53 atoms): 616 to 1,390 s each on 32 vCPUs (AMD EPYC, Intel Xeon).", "def2-TZVPD single points in PySCF, in three functionals in SMD water, 9 runs (46 atoms): 569 to 1,621 s each on 16 vCPUs (AMD EPYC, Intel Xeon).", "vibrations with outer waters by B3LYP-D4 in C-PCM water, in PySCF, 12 runs (46 to 53 atoms): 1,044 to 2,671 s each on 32 vCPUs (AMD EPYC, Intel Xeon).", "vibrations by B3LYP-D4 in C-PCM water, in PySCF, 3 runs (17 atoms): 292 to 446 s each on 16 vCPUs (AMD EPYC, Intel Xeon).", "def2-TZVPD single points in PySCF, in three functionals in SMD water, 2 runs (53 atoms): 1,164 to 1,177 s each on 32 vCPUs (AMD EPYC, Intel Xeon)."]}